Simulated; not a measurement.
{"formula": "MgFe2O4", "space_group": "C2/m", "property": "band gap", "method": {"name": "HSE06, without phonons or spin–orbit coupling", "program": "dft", "known_error": "In our tests on 44 magnetic insulators of 3d metals, HSE06 missed the measured gap, mostly an edge of absorption, by 0.7 eV on average, and was usually too wide."}, "notes": ["Whether the gap is direct is judged in the zone of the magnetic cell, which is twice as large as the crystal's primitive cell and folds its bands.", "Excitations within a partly filled d shell can absorb light far below this gap.", "The remaining notes are on the crystal's structure and ground state.", "r²SCAN+U can choose the wrong magnetic order, or give one to a crystal that really has none."], "caution": "The crystal's structure or ground state is in some doubt; see the notes after the results.", "structure": {"cell": {"a": 10.798, "b": 2.986, "c": 5.079, "beta": 116.66}, "sites": [["Mg", "2a", 0, 0, 0], ["Fe", "4i", 0.2904, 0, 0.2933], ["O", "4i", 0.1333, 0, 0.4452], ["O", "4i", 0.3611, 0, 0.0053]], "relaxed_in": "r²SCAN+U (U = 2.5 eV on Fe)", "starting_structure": "a calculated one from the Alexandria database"}, "values": {"band_gap_eV": 3.53, "gap_type": "indirect", "least_direct_gap_eV": 3.61, "sizes_of_the_largest_moments_within_atomic_spheres_μB": {"Fe": 3.92, "O": 0.14}}, "measured": ["Measured on MgFe2O4 (spinel, Fd-3m): ordered moment 2.48 μB (for Fe, Fe3+ on octahedral B site, 14 mol% Mg on A sites, neutron diffraction).", "Measured on MgFe2O4 (spinel, Fd-3m): ordered moment 3.89 μB (for Fe, Fe3+ on tetrahedral A site, 14 mol% Mg on A sites, neutron diffraction)."], "ground_state": {"method": "r²SCAN+U", "program": "dft", "energy_above_hull_meV_per_atom": 101, "band_gap_eV": 2.49, "magnetic_order": "antiferromagnetic"}, "notes_on_the_results": {"notes": ["The remaining notes are on the crystal's structure and ground state.", "The crystal lies 101 meV per atom above another structure of this formula, one from the Materials Project in space group P4_122.", "In its magnetic order, a distortion strains the crystal by up to 0.2% and shifts atoms by up to 0.01 Å, which is averaged out in the structure that is given."]}, "run_times": {"this_property": ["HSE06 single point with band energies (14 atoms, 48 k-points, bands at 8 k-points, spin-polarised): 36 s on 16 vCPUs (Intel Xeon)."]}}